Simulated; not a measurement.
{"formula": "Sc2SnC", "space_group": "P6_3/mmc", "property": "plasma frequency and Fermi velocity", "method": {"name": "r²SCAN", "program": "The DFT code and BoltzTraP2 26.3.1", "known_error": "In our tests on 28 metals, its plasma frequencies missed the measured ones by 13% in the median and were mostly too high, most of all in the magnets Fe and FeSn, at 1.7 and 2.6 times the measured."}, "notes": ["BoltzTraP2 interpolated the bands from 300 irreducible k-points. The sums over the Fermi surface are at 300 K, without spin–orbit coupling. The plasma frequency is Drude's, unscreened. All electrons are taken to have one mean free path λ, which isn't calculated. Correlations that make electrons heavier are left out."], "values": {"plasma_frequency_eV": 4.67, "rms_fermi_velocity_1e5_m_per_s": 5.67, "resistivity_times_mean_free_path_1e-16_ohm_m2": 18.5, "lowest_plasma_frequency_eV": 1.43, "highest_plasma_frequency_eV": 5.63, "resistivity_times_mean_free_path_along_best_axis_1e-16_ohm_m2": 13.0, "resistivity_times_mean_free_path_along_worst_axis_1e-16_ohm_m2": 114}, "structure": {"cell": {"a": 3.378, "c": 14.766}, "sites": [["Sc", "4f", "1/3", "2/3", 0.5819], ["Sn", "2c", "1/3", "2/3", 0.25], ["C", "2a", 0, 0, 0]], "relaxed_in": "r²SCAN", "starting_structure": "a calculated one, made by putting other elements into a structure from the Materials Project or the Crystallography Open Database and relaxing it with the learned potential PET-OMat"}, "ground_state": {"method": "r²SCAN", "program": "dft", "energy_above_hull_meV_per_atom": 0, "magnetic_order": "none"}, "notes_on_the_results": {"notes": ["The plasma frequency is 5.63 eV in the ab plane and 1.43 along c, with a root mean square of 4.67. On their own k-mesh, these sums have 0.47 states per eV and atom at the Fermi level.", "The resistivity times λ is 13.0 × 10⁻¹⁶ Ω m² in the ab plane and 114 along c, with a harmonic mean of 18.5."]}, "run_times": {"this_property": ["r²SCAN single point with band energies, 2 runs (8 atoms, 432 k-points): 13 s (bands at 72 k-points) and 16 s (bands at 120 k-points) on 4 vCPUs (AMD EPYC).", "r²SCAN single point with band energies, 3 runs (8 atoms, 432 k-points): from 8 s (bands at 300 k-points) to 10 s (bands at 320 k-points) on 16 vCPUs (AMD EPYC), summing to 28 s.", "BoltzTraP2, band interpolation and Boltzmann transport, 3 runs (8 atoms): from 6 s (4 bands, 300 irreducible k-points) to 8 s (5 bands, 120 irreducible k-points) on 4 vCPUs (Intel Xeon), summing to 22 s.", "Together these used 11 vCPU-minutes."]}}